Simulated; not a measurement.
{"formula": "Rh2WO6", "space_group": "P4_2/mnm", "property": "optical response and colour of a metal", "method": {"name": "r²SCAN", "program": "dft", "known_error": "In our tests on 21 metals, its reflectance near 633 nm missed the measured one by 4 percentage points in the median, but by 19 to 28 in copper, TiN and AuAl₂, and in an earlier test by 38 in VN."}, "notes": ["The spectrum is that of independent particles, without local fields or spin–orbit coupling. The free electrons' damping isn't calculated, but taken as 0.1 eV. The transitions between bands are smeared by 0.1 eV, and their lifetimes, which would smooth peaks and dips, are left out.", "A reflectance is a flat surface's at normal incidence, and the colour is that of its mirror reflection in daylight. They and ε are means over polarisations. The film is free-standing and has that mean ε, and the sunlight is AM1.5G. The sphere is far smaller than the wavelength, and a value for a range is a mean over photon energy.", "Correlation, which makes the electrons of a narrow d band heavier, is left out, so the real plasma energies are probably lower."], "caution": "Some of these results are doubtful; see the notes after them.", "values": {"unscreened_plasma_energy_of_free_electrons_eV": null, "polarisation_of_plasmon_and_onset": "none, as they are those of the mean ε", "lowest_plasmon_eV": null, "interband_onset_eV": 1.22, "reflectance_percent": {"450 nm": 35, "550 nm": 40, "633 nm": 39, "650 nm": 39}, "permittivity_at_633_nm": {"ε1": 14, "ε2": 8.7}, "interband_ε2": {"0.5 eV": 0.32, "0.75 eV": 0.28, "1 eV": 0.28, "1.25 eV": 1.2, "1.5 eV": 3.8, "2 eV": 9.4, "3 eV": 7.0, "5 eV": 7.2}, "colour_CIELAB": {"L*": 70, "a*": -5, "b*": 5, "C*": 7}, "sunlight_absorbed_by_an_opaque_piece_percent": 64, "daylight_through_a_10_nm_film_percent": 33, "width_of_hyperbolic_range_eV": 0.0, "absorption_of_a_small_sphere_in_water_um2_per_um3": {"400 to 700 nm": 13, "700 to 1350 nm": 1.0}, "mean_interband_ε2_from_800_to_2500_nm": 1.0}, "structure": {"cell": {"a": 4.619, "c": 9.093}, "sites": [["Rh", "4e", 0, 0, 0.3318], ["W", "2a", 0, 0, 0], ["O", "4f", 0.2999, 0.2999, 0], ["O", "8j", 0.3041, 0.3041, 0.344]], "relaxed_in": "r²SCAN", "starting_structure": "a calculated one from the Materials Cloud three-dimensional crystals database, as copied in the data set Massive Atomic Diversity"}, "ground_state": {"method": "r²SCAN", "program": "dft", "energy_above_hull_meV_per_atom": 0, "magnetic_order": "none"}, "notes_on_the_results": {"notes": ["In this method it is a semimetal, whose few free carriers depend on how the Fermi level is smeared. Their plasma energy comes out under 0.1 eV, which is too rough to count as a value, and the plasmon gets none either.", "Up to 8 eV, the mean ε₂ of the transitions between bands has local peaks of 15 at 2.4 eV, 8.3 at 5.2 eV and 9.0 at 6.1 eV. It first reaches 1 at 1.22 eV.", "Between 0.5 and 5 eV, a small sphere of it in water absorbs with its most prominent peak at 2.98 eV, where its cross-section for each volume is 24 μm² per μm³ and ε is 2.1 + 6.5i for the polarisation that absorbs most. By 5 eV that cross-section has risen further, to 34. The sphere's plasmon needs ε₁ near −3.5 and a small ε₂.", "From 6.18 eV to 6.67 eV, ε₁ is negative for one polarisation and positive for another, and that is the widest of several such stretches. But to count as hyperbolic it has to be larger in size than ε₂ in both, and no such range is 0.05 eV wide. Within that stretch it comes nearest at 6.31 eV, where ε is 1.3 + 6.5i across c and −2.1 + 10i along c.", "The remaining notes are on the crystal's structure and ground state.", "The ground state's bands, in r²SCAN, touch or overlap only slightly, and that functional can close a real gap."]}, "run_times": {"this_property": ["r²SCAN single point with independent-particle optics (18 atoms, 294 k-points, 95 empty bands): 7.7 min on 4 vCPUs (AMD EPYC)."]}}